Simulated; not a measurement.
{"formula": "HfCd", "space_group": "P4/nmm", "property": "orbital make-up of the electronic states", "method": {"name": "r²SCAN, with Löwdin's projections of the states", "program": "our DFT code", "known_error": "In our tests on 61 crystals, our DFT code and VASP agreed within 0.05 eV on a centre and 1 point on a share nine times in ten, but another choice of orbitals often changes a share by 10 to 60% of itself, and typically moves a centre by 0.1 eV, or by 0.3 for an early metal's d and 0.7 for a metal's p."}, "notes": ["Our DFT code projects the states on free atoms' orbitals, made orthogonal by Löwdin's method, and our own script averages over energy, so counts and shares are approximate.", "A shell's centre is the mean energy of the middle 80% of its filled states, over all its element's atoms, and its marks are the means around their 10% and 90% points. Its count includes its share of the bonds, so a formally empty shell has one too.", "In our tests against measurement (in arXiv:1505.05245 and arXiv:2007.11150), r²SCAN put the d states of Zn and Cd 1.6 to 3.2 eV too high.", "Energies are from the Fermi level, and states are counted down to −17 eV. A shell may have gaps between its marks, so its centre is a mean and needn't be a level. Weight in a distant band can pull a mark far out, and the centre too.", "Densities of states are of both spins, and are converged to about 5%, except beside narrow peaks and in dips. Those at the Fermi level are averaged over about 0.1 eV, so beside a steep edge they take in its tail.", "The rest of the states lies in shells that aren't named, such as most elements' outer s, or in no orbital, as between the atoms. Most metals' empty p shells aren't projected on, so their neighbours' counts and shares take in part of that weight.", "These states are calculated without spin–orbit coupling, which would split Hf 5d."], "values": {"filled_shells": {"Hf 5d": {"electrons_per_atom": 3.2, "centre_eV": -1.77, "lower_mark_eV": -3.7, "upper_mark_eV": -0.4}, "Cd 4d": {"electrons_per_atom": 10.0, "centre_eV": -9.21, "lower_mark_eV": -9.8, "upper_mark_eV": -8.7}}, "states_at_the_fermi_level_per_eV_per_atom": 0.5, "mean_states_per_eV_per_atom_in_ranges_from_the_fermi_level": {"−1.5 to 0 eV": 0.69, "−0.3 to 0 eV": 0.64, "0 to 0.3 eV": 0.51, "0 to 1.5 eV": 0.6}, "shares_at_the_fermi_level_percent": {"Hf 5d": 67, "Cd 4d": 1, "the rest": 33}, "states_at_the_fermi_level_per_eV_per_atom_of_its_element": {"Hf 5d": 0.67, "Cd 4d": 0.006}}, "structure": {"origin_choice": 2, "cell": {"a": 3.056, "c": 9.123}, "sites": [["Hf", "2c", 0.25, 0.25, 0.1191], ["Cd", "2c", 0.25, 0.25, 0.6218]], "relaxed_in": "r²SCAN", "starting_structure": "a calculated one from the Materials Project"}, "ground_state": {"method": "r²SCAN", "program": "our DFT code", "energy_above_hull_meV_per_atom": 0, "magnetic_order": "none"}, "notes_on_the_results": {"notes": ["Within 1.5 eV of the Fermi level the density of states, per eV and atom and averaged over about 0.1 eV, is highest (1.00) at −1.20 eV. It stays above half of that from −1.88 to −0.73 eV, which reaches beyond those 1.5 eV. Within 1.5 eV of the Fermi level it is lowest (0.41) at −0.55 eV."]}, "run_times": {"this_property": ["Our DFT code, r²SCAN single point with density of states (4 atoms, 576 k-points, 3,528-point k-mesh for the density of states): 38 s on 4 vCPUs (AMD EPYC)."]}}